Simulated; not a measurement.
{"formula": "V2AlB6", "space_group": "P6/mmm", "property": "magnetic moments under pressure", "method": {"name": "r²SCAN, from cells of slightly less and more volume with the shape and atoms relaxed, at 0 K", "program": "dft", "known_error": "In our tests of r²SCAN on three strongly magnetic metals, the net moment's fall with pressure was within 12% of the measured one in two of them, but three times too small in YFe₂, and in 29 crystals whose d ln m/d ln V was 1 or more, another meta-GGA found no magnetic order in half, and typically differed by a factor of two in the rest."}, "caution": "The crystal's structure or ground state is in some doubt; see the notes after the results.", "values": {"log_moment_slope_with_log_volume": 3.62, "hydrostatic_bulk_modulus_GPa": 230}, "structure": {"cell": {"a": 5.157, "c": 3.127}, "sites": [["V", "2c", "1/3", "2/3", 0], ["Al", "1a", 0, 0, 0], ["B", "6k", 0.333, 0, 0.5]], "relaxed_in": "r²SCAN", "starting_structure": "a calculated one from the Alexandria database"}, "ground_state": {"method": "r²SCAN", "program": "dft", "energy_above_hull_meV_per_atom": 27, "magnetic_order": "antiferromagnetic"}, "notes_on_the_results": {"notes": ["With 2% less and more volume (steps of 0.02 in ln V), and the shape and atoms relaxed, in the same magnetic order, the pressure changes by +4.78 and −4.41 GPa, which is a bulk modulus of 230 GPa. Each 1% of volume changes a by 0.26% and c by 0.48%.", "The integral of the spin density's size, which is 0.26 μB per atom, changes by −7.34% when squeezed and by +7.15% when stretched, so d ln m/d ln V is 3.62.", "The remaining notes are on the crystal's structure and ground state.", "Only some starts reach its moments, and DFT often gives such a metal moments that the real one lacks, so this one's may not be real."]}, "run_times": {"this_property": ["r²SCAN relaxation in a fixed cell, 5 runs (18 atoms, 800 k-points, spin-polarised): from 9 s (1 step) to 13 s (3 steps) on 16 vCPUs, summing to 52 s."]}}